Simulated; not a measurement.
{"formula": "Ca2TaPt4Ga3", "space_group": "P-4m2", "property": "optical response and colour of a metal", "method": {"name": "r²SCAN", "program": "dft", "known_error": "In our tests on 21 metals, its reflectance near 633 nm missed the measured one by 4 percentage points in the median, but by 19 to 28 in copper, TiN and AuAl₂, and in an earlier test by 38 in VN."}, "notes": ["The spectrum is that of independent particles, without local fields or spin–orbit coupling. The free electrons' damping isn't calculated, but taken as 0.1 eV. The transitions between bands are smeared by 0.1 eV, and their lifetimes, which would smooth peaks and dips, are left out.", "A reflectance is a flat surface's at normal incidence, and the colour is that of its mirror reflection in daylight. They and ε are means over polarisations. The film is free-standing and has that mean ε, and the sunlight is AM1.5G. The sphere is far smaller than the wavelength, and a value for a range is a mean over photon energy. The dip is the lowest clear local minimum from 390 to 750 nm, and its place is only rough.", "The lowest plasmon is taken as the first energy at which ε₁ rises through zero with an ε₂ under 2, or under 5 if that zero is sharp. The strongest peak of energy loss can lie far higher. Over 8 eV ε₁ often grazes zero, so the plasmon can be many eV wide, and another zero could have counted. Its energy hasn't been tested against measurement."], "structure": {"cell": {"a": 4.13, "c": 11.071}, "sites": [["Ca", "2g", 0, 0.5, 0.2586], ["Ta", "1a", 0, 0, 0], ["Pt", "1c", 0.5, 0.5, 0.5], ["Pt", "1d", 0, 0, 0.5], ["Pt", "2g", 0, 0.5, 0.8572], ["Ga", "1b", 0.5, 0.5, 0], ["Ga", "2g", 0, 0.5, 0.6321]], "relaxed_in": "r²SCAN", "starting_structure": "a calculated one from the Alexandria database"}, "values": {"unscreened_plasma_energy_of_free_electrons_eV": 2.44, "least_unscreened_plasma_energy_over_polarisations_eV": 1.28, "polarisation_of_plasmon_and_onset": "across c", "lowest_plasmon_eV": 13.78, "interband_onset_eV": null, "reflectance_percent": {"450 nm": 49, "550 nm": 57, "633 nm": 58, "650 nm": 57}, "permittivity_at_633_nm": {"ε1": -4.0, "ε2": 25}, "dip_in_reflectance": {"wavelength_nm": 740, "reflectance_percent": 54}, "interband_ε2": {"0.5 eV": 56, "0.75 eV": 48, "1 eV": 36, "1.25 eV": 22, "1.5 eV": 25, "2 eV": 24, "3 eV": 9.9, "5 eV": 7.3}, "plasmonic_quality_−ε1/ε2_at_633_nm": 0.16, "colour_CIELAB": {"L*": 80, "a*": -1, "b*": 8, "C*": 8}, "sunlight_absorbed_by_an_opaque_piece_percent": 43, "daylight_through_a_10_nm_film_percent": 25, "width_of_hyperbolic_range_eV": 0.0, "absorption_of_a_small_sphere_in_water_um2_per_um3": {"400 to 700 nm": 19, "700 to 1350 nm": 5.7}, "mean_interband_ε2_from_800_to_2500_nm": 35}, "ground_state": {"method": "r²SCAN", "program": "dft", "energy_above_hull_meV_per_atom": 57, "magnetic_order": "none"}, "notes_on_the_results": {"notes": ["The free electrons' plasma energy is 2.44 eV (2.8 across c and 1.3 along c). The plasmon is given for light polarised across c, where the crystal conducts best. That polarisation's ε₁ first rises through zero at 1.64 eV, but with an ε₂ of 15 that is too damped to count as a plasmon. The lowest zero that is sharp, or has little loss, is the plasmon at 13.78 eV.", "For light polarised across c, the ε₂ of the transitions between bands is already over 1 at 0.3 eV, the lowest energy that is looked at, so no onset is given. A clear window, in which it stays under 1 just above the plasmon, is looked for only where the plasmon lies under 5 eV.", "At 633 nm, by axis, ε is 1.7 + 20i across c and −15 + 35i along c. Depending on the polarisation, it reflects 52% across c and 71% along c, a contrast of 19 points.", "The absorption of a small sphere of it in water has no strong, clear peak between 0.5 and 5 eV, but rises to 54 μm² per μm³ by 5 eV. The sphere's plasmon needs ε₁ near −3.5 and a small ε₂.", "From 0.3 eV, the lowest energy that is looked at, to 1.64 eV, ε₁ is negative for one polarisation and positive for another, and that is the widest of several such stretches. But to count as hyperbolic it has to be larger in size than ε₂ in both, and no such range is 0.05 eV wide. Within that stretch it comes nearest at 0.40 eV, where ε is −44 + 94i across c and 33 + 61i along c."]}, "run_times": {"this_property": ["r²SCAN single point with independent-particle optics (10 atoms, 324 k-points, 162-point k-mesh for the optics, 165 bands, k·p interpolation between the k-points): 2.3 min on 4 vCPUs (Intel Xeon)."]}}